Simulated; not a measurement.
{"formula": "Ca4Si2O7F2", "space_group": "P2_1/c", "property": "point defect", "of": {"defect": "O on F's site", "site": ["F", "4e", 0.4274, 0.505, 0.6003]}, "method": {"name": "r²SCAN supercell at one k-point, searched from several starting structures in PBEsol, corrected for its size, and set against HSE06's band edges", "program": "VASP 6.6.1, with our DFT code for the band edges and the permittivity, and pydefect 0.10.1 for the correction"}, "notes": ["The remaining notes are on the crystal's structure and ground state.", "The gap in r²SCAN is typically 20 to 30% too narrow, by our tests."], "structure": {"cell": {"a": 7.524, "b": 10.527, "c": 10.88, "beta": 109.5}, "sites": [["Ca", "4e", 0.0296, 0.0847, 0.3159], ["Ca", "4e", 0.1639, 0.6326, 0.586], ["Ca", "4e", 0.3298, 0.1351, 0.9239], ["Ca", "4e", 0.4703, 0.5964, 0.2007], ["Si", "4e", 0.227, 0.194, 0.6326], ["Si", "4e", 0.3477, 0.6918, 0.8778], ["O", "4e", 0.0887, 0.2358, 0.4904], ["O", "4e", 0.2184, 0.0467, 0.67], ["O", "4e", 0.2291, 0.2187, 0.2559], ["O", "4e", 0.2209, 0.7195, 0.2599], ["O", "4e", 0.3024, 0.5447, 0.8374], ["O", "4e", 0.3612, 0.7324, 0.0242], ["O", "4e", 0.4363, 0.2292, 0.6209], ["F", "4e", 0.0748, -0.0005, 0.8968], ["F", "4e", 0.4274, 0.505, 0.6003]], "relaxed_in": "r²SCAN", "starting_structure": "a measured one from the Crystallography Open Database"}, "values": {"host_band_gap_eV": 6.45, "stable_charges": [1, 0, -1], "transition_levels": [{"charges": "+1/0", "above_valence_band_eV": 1.02, "below_conduction_band_eV": 5.44}, {"charges": "0/-1", "above_valence_band_eV": 1.71, "below_conduction_band_eV": 4.74}], "formation_energy_with_fermi_level_at_valence_band_top_eV": {"+2": 1.19, "+1": 0.74, "0": 1.76, "-1": 3.47}, "formation_energy_with_fermi_level_in_mid_gap_eV": 0.25, "growth_for_these_energies": {"favours_the_defect": "most", "chemical_potentials_from_elements_at_0_K_eV": {"O": -1.1, "F": -3.57}, "in_equilibrium_with": ["O₂ gas at 1000 K and 1 bar", "solid Ca₂SiO₄ from the Materials Project"]}, "opposite_growth": {"chemical_potentials_from_elements_at_0_K_eV": {"O": -4.63, "F": -5.12}, "in_equilibrium_with": ["elemental Si", "solid CaF₂ from the Materials Project", "solid CaSiO₃ from the Materials Project"], "adds_to_formation_energy_eV": 1.98}, "unpaired_electrons": {"+1": 0, "0": 1, "-1": 0}, "capture_of_a_carrier": {"charge_before": 0, "captures": "electron", "zero_phonon_line_eV": 4.74, "relaxation_energy_eV": 1.51, "mean_phonon_energy_meV": 51, "huang_rhys_factor": 29.3, "classical_barrier_to_nonradiative_capture_eV": 1.73, "emission_peak_if_radiative_eV": 3.23, "emission_width_at_300_K_eV": 0.75}}, "ground_state": {"method": "r²SCAN", "program": "our DFT code", "energy_above_hull_meV_per_atom": 0, "magnetic_order": "none"}, "notes_on_the_results": {"notes": ["Charges from +3 to −1 were calculated, in a supercell of 120 atoms whose images lie 11.0 Å apart. There, at one mean-value k-point, away from Γ, VASP relaxed about 29 defect structures with PBEsol, and then, with r²SCAN, the best at each charge that the defect held. A relaxation stops, often at its first step in the second functional, once it is predicted to gain under 4 meV more in the first or 8 meV in the second, and that gain is counted. One that runs out of steps may have up to 50 meV left. The size correction (after Kumagai and Oba) uses a static permittivity of 7.8 to 9.0 by axis. Of two sites it is on the one that is lowest at a charge of −1, by 0.07 eV in PBEsol. Its other charges were started only there, and on another site its levels may differ.", "Aligned by the mean electrostatic potential, HSE06's valence-band top lies 0.79 eV below r²SCAN's, and its conduction-band bottom 0.30 eV above r²SCAN's, whose gap is 5.36 eV with the supercell's settings. Unless it is said below, a deep level stays put while those edges move, so its depth changes by that edge's shift.", "At a charge of −1, it has 4 Ca at 2.21 to 2.25 Å and 1 F at 2.87 Å, where F had 4 Ca at 2.30 to 2.37 Å and 1 F at 2.75 Å. At a charge of 0, with one unpaired electron and 79% of the atoms' spin on one O, it has 4 Ca at 2.36 Å, 1 O at 2.68 Å and 2 F at 2.79 to 2.87 Å, where F had 4 Ca at 2.30 to 2.37 Å and 2 F at 2.75 to 2.83 Å. At a charge of +1, it has 1 O at 1.50 Å and 2 Ca at 2.24 to 2.28 Å, where F had 4 Ca at 2.30 to 2.37 Å and 1 F at 2.75 Å (of which 2 Ca are now 3.69 to 3.75 Å away and 1 F is now 3.14 Å away), and lies 1.8 Å off the site.", "At a charge of 0 the defect can capture an electron from the conduction-band bottom, which frees 4.74 eV. The atoms then move, and give 1.51 eV to phonons, so the emission peaks at 3.23 eV. Of that relaxation, 0.42 eV is the correction for the cell's size, mostly for the ions' polarisation beyond it. The motion and its forces are only those within the cell. By the forces that set off that motion, the phonons' mean energy is 51 meV, and so the Huang–Rhys factor is 29. That makes the band 0.66 eV wide at half its height in the cold, and 0.75 eV at 300 K. The two states' parabolas cross 1.7 eV up, which is the classical barrier to capture without light. Any error in HSE06's gap passes into these energies. Stiff modes rule the phonons' mean energy, so the Huang–Rhys factor is a lower bound. In our tests in GaN, this method's emission peaks were 0.15 to 0.9 eV too low.", "F₂ and O₂ are taken as no richer than at 1000 K and 1 bar, and all else is at 0 K. With the Fermi level less than 2.98 eV below the conduction-band bottom its energy is below zero, so it would form until it had pushed the Fermi level back.", "At a charge of +2, where it isn't stable, the last carriers may be the band's own, which only so small a cell holds near the defect. By this method, the last hole at a charge of +1 is bound hardly more deeply, if at all, than one that traps itself in the perfect crystal, which gains 1.17 eV with its self-interaction avoided. So it may belong or pass to the host, and that charge may not be stable. Only the nearest neighbours are listed, so longer bonds may be left out. HSE06 often makes so wide a gap too narrow, by a few tenths of an eV or, in the widest, by over 2 eV, so levels may lie further from one edge or both than is given, and one just inside the true gap may be missed. The edges' error also passes into the formation energies of charged states, and of those with a shallow or localised carrier.", "At positive charges the search also started with this O bonded to a neighbouring atom. The sites were compared without such starts, which only the reported one had. A lower form that none of the starts leads to isn't ruled out."], "on_the_method": {"known_error": "This sort of defect wasn't checked systematically, but donors' levels deeper than 0.1 eV were 0.4 eV from measured ones on average, and anion vacancies' 0.6 eV; formation energies were 0.5 eV off for Schottky and Frenkel pairs, nearly all in halides, and a like calculation of neutral oxygen vacancies was 0.8 eV off."}}, "run_times": {"this_property": ["Our DFT code, r²SCAN single point (60 atoms, 20 k-points): 13 s on 16 vCPUs (AMD EPYC).", "Our DFT code, HSE06 single point with band energies (60 atoms, 6 k-points, bands at 1 k-point): 3.2 min on 32 vCPUs (AMD EPYC).", "Our DFT code, r²SCAN single point with band energies (60 atoms, 24 k-points, bands at 4 k-points): 23 s on 16 vCPUs (AMD EPYC).", "Our DFT code, r²SCAN DFPT Γ-point phonons, permittivity and Born charges with their ground state (60 atoms, 20 k-points, further k-points of its own for the field's response): 6.3 min on 16 vCPUs (AMD EPYC).", "pydefect, finite-size charge corrections, 31 runs: 2 to 6 s each on 4 vCPUs, summing to 91 s.", "Its runs, timed or not, include those on the perfect crystal, and any on an element, but not those behind its hull of competing phases."]}}